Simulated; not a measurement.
{"formula": "Ba2ZnSn2", "space_group": "C2/m", "property": "orbital make-up of the electronic states", "method": {"name": "r²SCAN, with Löwdin's projections of the states", "program": "our DFT code", "known_error": "In our tests on 61 crystals, our DFT code and VASP agreed within 0.05 eV on a centre and 1 point on a share nine times in ten, but another choice of orbitals often changes a share by 10 to 60% of itself, and typically moves a centre by 0.1 eV, or by 0.3 for an early metal's d and 0.7 for a metal's p."}, "notes": ["Our DFT code projects the states on free atoms' orbitals, made orthogonal by Löwdin's method, and our own script averages over energy, so counts and shares are approximate.", "A shell's centre is the mean energy of the middle 80% of its filled states, over all its element's atoms, and its marks are the means around their 10% and 90% points. Its count includes its share of the bonds, so a formally empty shell has one too.", "In our tests against measurement (in arXiv:1505.05245 and arXiv:2007.11150), r²SCAN put the d states of Zn and Cd 1.6 to 3.2 eV too high.", "Energies are from the Fermi level, and states are counted down to −17 eV. A shell may have gaps between its marks, so its centre is a mean and needn't be a level. Weight in a distant band can pull a mark far out, and the centre too.", "Densities of states are of both spins, and are converged to about 5%, except beside narrow peaks and in dips. Those at the Fermi level are averaged over about 0.1 eV, so beside a steep edge they take in its tail.", "The rest of the states lies in shells that aren't named, such as most elements' outer s, or in no orbital, as between the atoms. Most metals' empty p shells aren't projected on, so their neighbours' counts and shares take in part of that weight.", "The empty d shell of Ba is projected on for the shares, and not for the counts.", "The d shell of Ba is wide enough to take in part of the neighbours' states, so its weight at the Fermi level can be too high.", "These states are calculated without spin–orbit coupling, which would split Ba 5p and Sn 5p."], "values": {"filled_shells": {"Ba 5p": {"electrons_per_atom": 6.0, "centre_eV": -14.25, "lower_mark_eV": -14.5, "upper_mark_eV": -14.0}, "Zn 3d": {"electrons_per_atom": 10.0, "centre_eV": -7.56, "lower_mark_eV": -7.8, "upper_mark_eV": -7.4}, "Sn 5s": {"electrons_per_atom": 1.7, "centre_eV": -7.25, "lower_mark_eV": -8.6, "upper_mark_eV": -4.4}, "Sn 5p": {"electrons_per_atom": 3.8, "centre_eV": -1.95, "lower_mark_eV": -5.4, "upper_mark_eV": -0.8}}, "states_at_the_fermi_level_per_eV_per_atom": 0.053, "mean_states_per_eV_per_atom_in_ranges_from_the_fermi_level": {"−1.5 to 0 eV": 0.53, "−0.3 to 0 eV": 0.052, "0 to 0.3 eV": 0.16, "0 to 1.5 eV": 0.67}, "shares_at_the_fermi_level_percent": {"Ba 5d": 40, "Sn 5p": 31, "Sn 5s": 4, "the rest": 24}, "states_at_the_fermi_level_per_eV_per_atom_of_its_element": {"Ba 5d": 0.053, "Zn 3d": 0.001, "Sn 5s": 0.006, "Sn 5p": 0.041}}, "structure": {"cell": {"a": 12.018, "b": 5.205, "c": 12.252, "beta": 119.75}, "sites": [["Ba", "4i", 0.0129, 0, 0.3334], ["Ba", "4i", 0.1863, 0, 0.1072], ["Zn", "4i", 0.2821, 0, 0.6448], ["Sn", "4i", 0.3553, 0, 0.4474], ["Sn", "4i", 0.4917, 0, 0.1194]], "relaxed_in": "r²SCAN", "starting_structure": "a guess, made by putting other elements into a known structure and scaling its cell"}, "ground_state": {"method": "r²SCAN", "program": "our DFT code", "energy_above_hull_meV_per_atom": 51, "magnetic_order": "none"}, "notes_on_the_results": {"notes": ["Within 1.5 eV of the Fermi level the density of states, per eV and atom and averaged over about 0.1 eV, is highest (1.10) at −0.95 eV. It stays above half of that from −2.03 to −0.73 eV, which reaches beyond those 1.5 eV. Within 1.5 eV of the Fermi level it is lowest (0.046) at −0.05 eV."]}, "run_times": {"this_property": ["Our DFT code, r²SCAN single point with density of states, 2 runs (10 atoms, 8×8×8 k-mesh, 14×14×14 k-mesh for the density of states): 2.1 to 2.8 min each on 16 vCPUs.", "Of these, the runs added for the analysis of the shells (methods run: r²SCAN) used 34 vCPU-minutes.", "Of these, the runs added for the analysis of the Fermi level (methods run: r²SCAN) used 45 vCPU-minutes.", "A calculation may also rest on runs that weren't added for it."]}}